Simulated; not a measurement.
{"formula": "Cs2B12H12", "space_group": "Fm-3", "property": "relaxed structure and formation energy", "method": {"name": "r²SCAN", "program": "dft", "known_error": "On compounds other than oxides and halides in our tests, it missed measured formation enthalpies by 0.06 eV per atom and volumes by 1.6% on average. Its competing phases and elements may have used one too. Put on one zero, their energies agreed within 0.13 meV per atom in nine of ten, but about one magnetic run in fifty ended in another state."}, "notes": ["A learned potential took the relaxation's first steps, and DFT finished it. No distortion of lower symmetry was looked for, except any that an order of spins or orbitals brings, so the crystal may be unstable against one.", "The hull is built from a list of measured and predicted phases of these elements, in the same method. Most of those were relaxed by a learned potential and then loosely by DFT, which in a few left the potential's cell as it was.", "The formation energy leaves out zero-point energy, which matters with so much hydrogen.", "The formation energy is relative to bcc Cs, α-rhombohedral B and H₂ molecules.", "Our list of phases has no other structure of this formula, so none was compared.", "The gap in r²SCAN is typically 20 to 30% too narrow, by our tests."], "values": {"formation_energy_eV_per_atom": -0.427, "energy_above_hull_meV_per_atom": 0, "cohesive_energy_eV_per_atom": 4.42, "band_gap_eV": 5.92, "gap_is_direct": true, "least_direct_gap_eV": 5.92, "density_g_per_cm3": 1.89, "volume_Å3_per_atom": 13.77, "magnetic_order": "none", "dimensions_of_bonding": 3, "is_polar": false, "nearest_neighbours_Å": {"B–H": 1.2, "Cs–H": 3.13}, "neighbours": {"Cs": "12 H at 3.13 Å [distorted CsH₁₂ icosahedron]", "B": "1 H at 1.20 Å and 5 B (1 at 1.77 and 4 at 1.78 Å)", "H": "1 B at 1.20 Å and 2 Cs at 3.13 Å"}, "lowest_mixture_of_other_formulas": [{"formula": "Cs2B6H6", "space_group": "Fm-3m", "share_of_atoms": 0.538, "formation_energy_eV_per_atom": -0.369, "structure_is_from": "the Materials Project"}, {"formula": "B14H16", "space_group": "C2/c", "share_of_atoms": 0.433, "formation_energy_eV_per_atom": -0.108, "structure_is_by_analogy": true}, {"formula": "B", "share_of_atoms": 0.029}], "energy_above_that_mixture_meV_per_atom": -182}, "measured": ["Measured at an unlisted temperature: a = 11.281 Å (Tiritiris et al., Zeitschrift für anorganische und allgemeine Chemie 626, 323, 2000; COD 1526813). The relaxed volume is 0.2% smaller. In the measured cell, the relaxed fractional coordinates put every atom but H within 0.01 Å of its measured place, and every H within 0.11 Å. A measured place of H is often rough, above all where it was found with X-rays, which hardly see H and put it too near the atom that it is bonded to.", "Measured: volume 13.80 Å³/atom (diffraction)."], "structure": {"cell": {"a": 11.272}, "sites": [["Cs", "8c", 0.25, 0.25, 0.25], ["B", "48h", 0, 0.0787, 0.1275], ["H", "48h", 0, 0.1338, 0.2184]], "relaxed_in": "r²SCAN", "before_relaxation": {"source": "a measured one from the Crystallography Open Database", "space_group": "Fm-3", "cell": {"a": 11.281}, "sites": [["Cs", "8c", 0.25, 0.25, 0.25], ["B", "48h", 0, 0.0789, 0.1277], ["H", "48h", 0, 0.136, 0.209]]}}, "notes_on_the_results": {"notes": ["The relaxed crystal is itself among the listed phases, one from the Materials Project, and the Materials Project or the COD lists a sample in its space group.", "No moments survive from a start with parallel spins.", "The band gap is direct, at Γ. The valence bands are as high at a point near k = (0.33, 0.22, 0), to within 0.01 eV. Here k is in the reciprocal axes of the conventional cell."]}, "run_times": {"relaxation_and_ground_state": ["r²SCAN single point, 2 runs (26 atoms): 8 s (3×3×3 k-mesh, spin-polarised) and 9 s (5×5×5 k-mesh) on 4 vCPUs (AMD EPYC).", "r²SCAN relaxation (26 atoms, 3×3×3 k-mesh, 6 steps): 10 s on 4 vCPUs (AMD EPYC).", "r²SCAN single point with band energies, 2 runs (26 atoms, 3×3×3 k-mesh, bands at 19 k-points): 6 to 8 s each on 4 vCPUs (AMD EPYC).", "Together these used 2.7 vCPU-minutes."]}}